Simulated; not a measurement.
{"formula": "C10H14Br2Ru", "space_group": "P-1", "property": "effective masses", "method": {"name": "r²SCAN+rVV10 without spin–orbit coupling or phonons, as the bare bands' conductivity masses, averaged over each edge's carriers at 300 K", "program": "The DFT code and BoltzTraP2 26.3.1"}, "notes": ["A carrier's mass is the harmonic mean over directions.", "The distance to the next band is the least at one k-point, among the states within 0.1 eV of the edge.", "A density-of-states mass gives the effective density of states at 300 K, and can lie under the conductivity mass where a band isn't parabolic.", "Coordinates of k are in the reciprocal axes of the conventional cell.", "The remaining notes are on the crystal's structure and ground state.", "In a crystal of molecules, the gap in r²SCAN+rVV10 was typically 35 to 45% narrower than by G₀W₀ in our tests."], "caution": "The crystal's structure or ground state is in some doubt; see the notes after the results.", "values": {"electron_mass_mₑ": 5.9, "electron_masses_by_direction_mₑ": {"at 6° from [10−1]": 2.6, "at 9° from [111]": 15, "at 12° from [1−10]": 18}, "electron_density_of_states_mass_mₑ": 5.5, "effective_density_of_conduction_states_at_300_K_per_cm3": 3.2e+20, "conduction_bottom_at": "zone-boundary point k = (0.5, 0, 0.5)", "distance_to_the_next_conduction_band_eV": 0.05, "hole_mass_mₑ": 18, "hole_masses_by_direction_mₑ": {"at 13° from [110]": 11, "at 15° from [1−11]": 23, "at 7° from [1−1−1]": 34}, "hole_density_of_states_mass_mₑ": 9.5, "effective_density_of_valence_states_at_300_K_per_cm3": 7.4e+20, "valence_top_at": "zone-boundary point k = (0, 0.5, 0)", "distance_to_the_next_valence_band_eV": 0.0}, "structure": {"cell": {"a": 7.702, "b": 8.396, "c": 9.524, "alpha": 89.67, "beta": 75.18, "gamma": 68.75}, "sites": [["Ru", "2i", 0.1473, 0.48, 0.2976], ["C", "2i", 0.0362, 0.8604, 0.1679], ["C", "2i", 0.1854, 0.6893, 0.1744], ["C", "2i", 0.2179, 0.5483, 0.0772], ["C", "2i", 0.2669, 0.8118, 0.383], ["C", "2i", 0.2956, 0.6652, 0.2793], ["C", "2i", 0.3526, 0.3802, 0.0822], ["C", "2i", 0.3772, 0.2351, 0.9788], ["C", "2i", 0.4248, 0.4977, 0.2859], ["C", "2i", 0.4534, 0.3531, 0.1913], ["C", "2i", 0.4161, 0.8229, 0.7906], ["H", "2i", 0.05, 0.151, 0.9033], ["H", "2i", 0.0589, 0.0825, 0.7242], ["H", "2i", 0.1048, 0.9511, 0.1256], ["H", "2i", 0.1321, 0.5676, -0.0003], ["H", "2i", 0.1301, 0.8461, 0.4681], ["H", "2i", 0.3084, 0.2838, 0.8921], ["H", "2i", 0.3121, 0.1484, 0.0353], ["H", "2i", 0.2773, 0.8589, 0.8737], ["H", "2i", 0.2627, 0.9262, 0.3262], ["H", "2i", 0.3842, 0.778, 0.4354], ["H", "2i", 0.3867, 0.8274, 0.6845], ["H", "2i", 0.5308, 0.1612, 0.9292], ["H", "2i", 0.4985, 0.4753, 0.3713], ["H", "2i", 0.5213, 0.0818, 0.1982], ["Br", "2i", 0.0525, 0.6845, 0.752], ["Br", "2i", 0.1705, 0.3112, 0.5262]], "relaxed_in": "r²SCAN+rVV10", "starting_structure": "a measured one from the Crystallography Open Database"}, "ground_state": {"method": "r²SCAN+rVV10", "program": "dft", "energy_above_hull_meV_per_atom": 58, "magnetic_order": "none"}, "notes_on_the_results": {"notes": ["The remaining notes are on the crystal's structure and ground state.", "The crystal's relaxation moved far from the starting structure."], "on_the_method": {"known_error": "We have no test on crystals of molecules or on bands as narrow as its electrons' and holes', whose masses depend strongly on the functional, and whose real carriers often hop as small polarons."}}, "run_times": {"this_property": ["r²SCAN+rVV10 single point with band energies, 4 runs (54 atoms, 18 k-points): from 12 s (bands at 61 k-points) to 52 s (bands at 320 k-points) on 16 vCPUs (AMD EPYC), summing to 1.9 min.", "BoltzTraP2, band interpolation and Boltzmann transport (54 atoms, 9 bands, 318 irreducible k-points): 4 s on 4 vCPUs (AMD EPYC).", "Together these used 31 vCPU-minutes."]}}